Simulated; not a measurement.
{"formula": "Sr5Nb4O15", "space_group": "P-3c1", "property": "the electronic and static permittivities, Born charges and optical vibrations at Γ", "method": {"name": "the dielectric response, starting from the crystal as relaxed in r²SCAN+rVV10", "program": "our DFT code", "run_in": "r²SCAN+rVV10", "as_run": ["Our DFT code calculated the response to a field by perturbation theory in r²SCAN, and the vibrations at Γ from displacements in r²SCAN+rVV10, for the relaxed crystal."], "by_quantity": ["birefringence: r²SCAN, of the electrons alone, at long wavelengths; in size", "electronic permittivity: r²SCAN", "refractive index: r²SCAN, of the electrons alone, at long wavelengths"], "in_general": "Perturbation theory gives the electronic permittivity and, except in most magnets, the Born charges. Where it can't take the ground state's functional, another stands in. Harmonic vibrations give the ions' part. Against measurements, r²SCAN's electronic permittivity was typically 5% off (HSE06's 2%), at worst 31% high or 66% low, and the top frequency 3%. Across 120 crystals, r²SCAN's static permittivity was typically 4% off below 20, and 21% above. Our DFT code gives the electrons' response and force constants. A repeat uses VASP. Our own scripts take slopes where runs give only forces or Berry phases, impose symmetry and sum rules, find the modes, and apply Gonze and Lee's formulas."}, "notes": ["Our DFT code calculated the response to a field by perturbation theory in r²SCAN, and the vibrations at Γ from displacements in r²SCAN+rVV10, for the relaxed crystal."], "values": {"electronic_permittivity": "4.51 (in r²SCAN)", "static_permittivity": 52.8, "refractive_index": "2.123 (in r²SCAN)", "birefringence": "0.139 (in r²SCAN)", "lowest_optical_vibration_at_Γ_in_cm⁻¹": 42, "highest_vibration_at_Γ_without_the_longitudinal_shift_in_cm⁻¹": 856, "highest_vibration_at_Γ_with_the_longitudinal_shift_in_cm⁻¹": 857}, "structure": {"cell": {"a": 5.656, "c": 22.822}, "sites": [["Sr", "2a", 0, 0, 0.25], ["Sr", "4d", "1/3", "2/3", 0.0304], ["Sr", "4d", "1/3", "2/3", 0.3585], ["Nb", "4c", 0, 0, 0.09], ["Nb", "4d", "1/3", "2/3", 0.197], ["O", "6f", 0.4568, 0, 0.25], ["O", "12g", 0.1044, 0.3337, 0.4449], ["O", "12g", 0.1197, 0.3316, 0.6536]], "relaxed_in": "r²SCAN+rVV10", "starting_structure": "a measured one from the Crystallography Open Database"}, "notes_on_the_results": {"notes": ["Electronic permittivity ε∞, with the ions held: 4.70 in the plane of a and b and 4.12 along c, with a mean of 4.51. Well below the gap and above the vibrations, the mean gives a refractive index of 2.123, and the birefringence is 0.139, with the lower index for a field along c.", "Born charges in e, as means over directions, with their range over an element's sites: Sr +2.38 to +2.93, Nb +5.91 to +7.26, O −2.95 to −2.37.", "Static permittivity, with the ions free and the cell held: 68.9 in the plane of a and b and 20.5 along c, with a mean of 52.8. Of the 48.3 that the ions add to the mean, 15.2 comes from the vibration at 71 cm⁻¹ (kinetic energy 63% O, 26% Sr and 10% Nb), 8.40 from that at 140 cm⁻¹ (58% Sr and 40% O) and 5.61 from that at 225 cm⁻¹ (53% Nb and 38% O). The lowest vibration that adds 0.1 or more is at 52 cm⁻¹ (43% Sr, 34% O and 23% Nb), and adds 3.53. The polar vibrations' mean frequency, weighted by what each adds and taken over inverse squares, is 91 cm⁻¹.", "Optical vibrations at Γ, without the longitudinal shift, run from 42 to 856 cm⁻¹, and number 141. The lowest one's kinetic energy is 35% Nb, 33% Sr and 32% O, and the highest one's 99% O. With the field that a long polar wave brings, the highest frequency in any direction is 857 cm⁻¹."]}, "run_times": {"this_calculation": ["Our DFT code, r²SCAN+rVV10 finite-difference Γ-point phonons with their ground state (48 atoms, 16 k-points): 3.2 min on 16 vCPUs (AMD EPYC).", "Our DFT code, r²SCAN DFPT permittivity and Born charges with their ground state (48 atoms, 16 k-points, further k-points of its own for the field's response): 74 s on 16 vCPUs (AMD EPYC).", "Together these used 72 vCPU-minutes."]}}